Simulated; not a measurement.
{"formula": "PmOI", "space_group": "P4/nmm", "property": "relaxed structure and formation energy", "method": {"name": "r²SCAN+rVV10", "program": "our DFT code", "known_error": "On layered crystals in our tests, it missed measured formation enthalpies by 0.08 eV per atom and volumes by 1.9% on average. Its competing phases and elements may have used any of our builds. Put on one zero, their energies agreed within 0.13 meV per atom in nine of ten, but about one magnetic run in fifty ended in another state."}, "notes": ["A learned potential took the relaxation's first steps, and DFT finished it. No distortion of lower symmetry was looked for, except any that an order of spins or orbitals brings, so the crystal may be unstable against one.", "The values with spin–orbit coupling rest on a further run, with no atom moved. All the others leave it out. In our tests on six compounds, our DFT code and VASP differed by 0.01 eV per atom on average in the coupling's effect on the formation energy.", "The hull is built from a list of measured and predicted phases of these elements, in the same method. Most of those were relaxed by a learned potential and then loosely by DFT, which in a few left the potential's cell as it was.", "The density takes Pm's mass number as 145.", "The formation energy is relative to double hcp Pm, O₂ molecules and solid I₂.", "Our list of phases has no other structure of this formula, so none was compared.", "Pm is calculated as trivalent, with its 4f electrons held in the core, so their moment and levels are left out. Its PAW file is pslibrary's, regenerated with an added f projector that was set by agreement with VASP.", "Holding 4f in the core leaves false steps in formation energy from one lanthanide to the next. In our tests against measurement, and relative to La₂O₃, the sesquioxides in plain r²SCAN are bound too weakly by 0.4 eV for each Pr, 0.25 for Nd and 0.1 for Sm, and too strongly by up to 0.1 for Tb to Er and 0.2 for Tm. Gd's and Lu's, with 4f in the valence, are 0.15 and 0.2 too weak on that scale. The steps are smaller in alloys. The energy above the hull mostly cancels these steps. A frozen 4f shell overstates the lanthanides' contraction. In our r²SCAN tests against measured cells, insulators' volumes were typically 2% too large with Pr or Nd and 1 to 2% too small with Dy to Tm, against 0.5% too large with Y, La or Lu.", "Promethium has no stable isotope, so this crystal is radioactive.", "The gap in r²SCAN+rVV10 is usually too narrow, but the 4f levels that are left out, above all Pr's and Tb's, can really lie inside a wide gap, and make the real one narrower still.", "With spin–orbit coupling a gap in r²SCAN+rVV10 is usually too narrow, so it needn't be nearer the real one than the gap without.", "Its values with spin–orbit coupling are our DFT code's without it, plus the changes that VASP finds in r²SCAN, since our DFT code can't add it with our PAW files that hold 4f electrons in the core."], "structure": {"origin_choice": 2, "cell": {"a": 4.034, "c": 9.208}, "sites": [["Pm", "2c", 0.25, 0.25, 0.1249], ["O", "2a", 0.75, 0.25, 0], ["I", "2c", 0.25, 0.25, 0.6712]], "relaxed_in": "r²SCAN+rVV10", "before_relaxation": {"source": "a calculated one from the Alexandria database", "space_group": "P4/nmm", "origin_choice": 2, "cell": {"a": 4.057, "c": 10.105}, "sites": [["Pm", "2c", 0.25, 0.25, 0.1141], ["O", "2a", 0.75, 0.25, 0], ["I", "2c", 0.25, 0.25, 0.6956]]}}, "values": {"formation_energy_eV_per_atom": -3.012, "energy_above_hull_meV_per_atom": 0, "band_gap_eV": 4.0, "gap_is_direct": false, "least_direct_gap_eV": 4.13, "density_g_per_cm3": 6.38, "volume_Å3_per_atom": 24.98, "magnetic_order_without_4f_moments": "none", "formation_energy_with_spin_orbit_eV_per_atom": -2.996, "band_gap_with_spin_orbit_eV": 3.63, "least_direct_gap_with_spin_orbit_eV": 3.8, "dimensions_of_bonding": 2, "is_polar": false, "nearest_neighbours_Å": {"Pm–O": 2.32, "Pm–I": 3.42}, "neighbours": {"Pm": "4 O at 2.32 Å and 4 I at 3.42 Å [PmO₄I₄ square antiprism; 1 more I at 4.18 Å]", "O": "4 Pm at 2.32 Å", "I": "4 Pm at 3.42 Å"}, "shortest_distances_of_other_pairs_Å": {"Pm–Pm": 3.66}, "lowest_mixture_of_other_formulas": [{"formula": "Pm2O3", "space_group": "P-3m1", "share_of_atoms": 0.556, "formation_energy_eV_per_atom": -3.727, "structure_is_from": "the Materials Project"}, {"formula": "PmI3", "space_group": "Cmcm", "share_of_atoms": 0.444, "formation_energy_eV_per_atom": -1.651, "structure_is_by_analogy": true}], "energy_above_that_mixture_meV_per_atom": -208}, "notes_on_the_results": {"notes": ["Through its 4 O and 4 I, Pm shares faces with 4 Pm, edges with 4 Pm, and corners with 4 Pm.", "The strongest bonds, judged by their lengths, form layers, and the shortest contact between those is I–I at 4.25 Å.", "No moments survive from a start with parallel spins.", "The band gap is indirect, from a point near k = (0.17, 0, 0) to a point near k = (0.38, 0.38, 0). The least direct gap lies at Γ. Here k is in the reciprocal axes of the conventional cell.", "In VASP's r²SCAN, the gap with spin–orbit coupling is 3.68 eV, against 4.04 eV without it. Its band edges weren't searched for again with spin–orbit coupling, so its gap with that may be too wide."]}, "run_times": {"relaxation_and_ground_state": ["The learned potential PET-OMat, first guess at the structure, which DFT may not use (6 atoms): 7 s on 4 vCPUs (Intel Xeon).", "Our DFT code, r²SCAN+rVV10 single point (6 atoms, 64 k-points, spin-polarised): 13 s on 4 vCPUs (Intel Xeon).", "Our DFT code, r²SCAN+rVV10 relaxation, 3 runs (6 atoms): from 10 s (64 k-points, 2 steps) to 19 s (64 k-points, 7 steps) on 4 vCPUs (Intel Xeon), summing to 45 s.", "Our DFT code, r²SCAN+rVV10 single point with band energies, 2 runs (6 atoms, 64 k-points): 7 s (bands at 17 k-points) and 12 s (bands at 63 k-points) on 4 vCPUs (Intel Xeon)."]}}